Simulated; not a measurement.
{"formula": "Ca2CuZn", "space_group": "R3m", "property": "plasma frequency and Fermi velocity", "method": {"name": "r²SCAN+rVV10", "program": "The DFT code and BoltzTraP2 26.3.1", "known_error": "In our tests on 28 metals, its plasma frequencies missed the measured ones by 13% in the median and were mostly too high, most of all in the magnets Fe and FeSn, at 1.7 and 2.6 times the measured."}, "notes": ["BoltzTraP2 interpolated the bands from 213 irreducible k-points. The sums over the Fermi surface are at 300 K, without spin–orbit coupling. The plasma frequency is Drude's, unscreened. All electrons are taken to have one mean free path λ, which isn't calculated. Correlations that make electrons heavier are left out."], "caution": "The crystal's structure or ground state is in some doubt; see the notes after the results.", "values": {"plasma_frequency_eV": 4.96, "rms_fermi_velocity_1e5_m_per_s": 6.66, "resistivity_times_mean_free_path_1e-16_ohm_m2": 14.3, "lowest_plasma_frequency_eV": 4.69, "highest_plasma_frequency_eV": 5.09, "resistivity_times_mean_free_path_along_best_axis_1e-16_ohm_m2": 13.7, "resistivity_times_mean_free_path_along_worst_axis_1e-16_ohm_m2": 15.9}, "structure": {"cell": {"a": 4.213, "c": 21.351}, "sites": [["Ca", "3a", 0, 0, 0], ["Ca", "3a", 0, 0, 0.1776], ["Cu", "3a", 0, 0, 0.4217], ["Zn", "3a", 0, 0, 0.7556]], "relaxed_in": "r²SCAN+rVV10", "starting_structure": "a calculated one from the Alexandria database"}, "ground_state": {"method": "r²SCAN+rVV10", "program": "dft", "energy_above_hull_meV_per_atom": 20, "magnetic_order": "none"}, "notes_on_the_results": {"notes": ["The plasma frequency is 5.09 eV in the ab plane and 4.69 along c, with a root mean square of 4.96. On their own k-mesh, these sums have 0.58 states per eV and atom at the Fermi level.", "The resistivity times λ is 13.7 × 10⁻¹⁶ Ω m² in the ab plane and 15.9 along c, with a harmonic mean of 14.3.", "The remaining notes are on the crystal's structure and ground state.", "Another structure of this formula, one from OQMD in space group Amm2, lies 14 meV per atom below the crystal."]}, "run_times": {"this_property": ["r²SCAN+rVV10 single point with band energies, 2 runs (4 atoms, 500 k-points): 27 s (bands at 98 k-points) and 29 s (bands at 213 k-points) on 4 vCPUs (Intel Xeon).", "r²SCAN+rVV10 single point with band energies (4 atoms, 500 k-points, bands at 320 k-points): 8 s on 16 vCPUs (AMD EPYC).", "BoltzTraP2, band interpolation and Boltzmann transport, 2 runs (4 atoms, 4 bands): 10 s (98 irreducible k-points) and 10 s (213 irreducible k-points) on 4 vCPUs (AMD EPYC).", "Together these used 7.2 vCPU-minutes."]}}